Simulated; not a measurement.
{"formula": "FePd2Cu2", "space_group": "C2/m", "property": "orbital make-up of the electronic states", "method": {"name": "r²SCAN, with Löwdin's projections of the states", "program": "our DFT code", "known_error": "In our tests on 61 crystals, our DFT code and VASP agreed within 0.05 eV on a centre and 1 point on a share nine times in ten, but another choice of orbitals often changes a share by 10 to 60% of itself, and typically moves a centre by 0.1 eV, or by 0.3 for an early metal's d and 0.7 for a metal's p."}, "notes": ["Our DFT code projects the states on free atoms' orbitals, made orthogonal by Löwdin's method, and our own script averages over energy, so counts and shares are approximate.", "A shell's centre is the mean energy of the middle 80% of its filled states, over all its element's atoms, and its marks are the means around their 10% and 90% points. Its count includes its share of the bonds, so a formally empty shell has one too.", "Energies are from the Fermi level, and states are counted down to −12 eV. A shell may have gaps between its marks, so its centre is a mean and needn't be a level. Weight in a distant band can pull a mark far out, and the centre too.", "Densities of states are of both spins, and are converged to about 5%, except beside narrow peaks and in dips. Those at the Fermi level are averaged over about 0.1 eV, so beside a steep edge they take in its tail.", "The rest of the states lies in shells that aren't named, such as most elements' outer s, or in no orbital, as between the atoms. Most metals' empty p shells aren't projected on, so their neighbours' counts and shares take in part of that weight.", "The remaining notes are on the crystal's structure and ground state.", "r²SCAN puts the magnetic metals Cr, Fe and Co too low in energy beside many of their compounds, so one that has been made can seem unstable, most of all where that element is among its competing phases.", "r²SCAN can give a metal moments that are too large, or that the real one lacks, and can choose the wrong order."], "structure": {"cell": {"a": 8.209, "b": 3.744, "c": 5.778, "beta": 132.3}, "sites": [["Fe", "2a", 0, 0, 0], ["Pd", "4i", 0.4064, 0, 0.1976], ["Cu", "4i", 0.1961, 0, 0.59]], "relaxed_in": "r²SCAN", "starting_structure": "a calculated one from the Alexandria database"}, "values": {"filled_shells": {"Fe 3d": {"electrons_per_atom": 6.5, "centre_eV": -3.72, "lower_mark_eV": -5.4, "upper_mark_eV": -1.0}, "Pd 4d": {"electrons_per_atom": 9.4, "centre_eV": -3.24, "lower_mark_eV": -5.2, "upper_mark_eV": -1.2}, "Cu 3d": {"electrons_per_atom": 9.8, "centre_eV": -2.7, "lower_mark_eV": -4.3, "upper_mark_eV": -1.5}}, "states_at_the_fermi_level_per_eV_per_atom": 0.42, "mean_states_per_eV_per_atom_in_ranges_from_the_fermi_level": {"−1.5 to 0 eV": 0.89, "−0.3 to 0 eV": 0.48, "0 to 0.3 eV": 0.4, "0 to 1.5 eV": 0.64}, "shares_at_the_fermi_level_percent": {"Fe 3d": 32, "Pd 4d": 24, "Cu 3d": 10, "the rest": 34}, "states_at_the_fermi_level_per_eV_per_atom_of_its_element": {"Fe 3d": 0.68, "Pd 4d": 0.25, "Cu 3d": 0.11}}, "ground_state": {"method": "r²SCAN", "program": "our DFT code", "energy_above_hull_meV_per_atom": 53, "magnetic_order": "ferromagnetic"}, "notes_on_the_results": {"notes": ["Within 1.5 eV of the Fermi level the density of states, per eV and atom and averaged over about 0.1 eV, is highest (1.81) at −1.30 eV. Within 1.5 eV of the Fermi level it is lowest (0.35) at +0.30 eV."]}, "run_times": {"this_property": ["Our DFT code, r²SCAN single point with density of states (5 atoms, 11×11×11 k-mesh, 21×21×21 k-mesh for the density of states, spin-polarised): 99 s on 16 vCPUs (AMD EPYC)."]}}